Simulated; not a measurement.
{"formula": "CaSO4", "space_group": "Cmcm", "property": "point defect", "of": {"defect": "Gd on Ca's site"}, "method": {"name": "HSE06 supercell at one k-point, with the atoms held where r²SCAN left them after a search in PBEsol, and corrected for its size, with the 4f electrons of Gd held in the core, as many as Gd³⁺ has", "program": "VASP 6.6.1, with our DFT code for the band gap and the permittivities, and pydefect 0.10.1 for the correction", "known_error": "This sort of defect wasn't checked systematically, but donors' levels deeper than 0.1 eV were 0.3 eV from measured ones on average, and anion vacancies' 0.5 eV; any level at which the 4f shell of Gd gains or loses an electron is missing, and so is any charge that needs one."}, "notes": ["Charges from +1 to −3 were calculated, in a supercell of 72 atoms whose images lie 9.9 Å apart. There, at one mean-value k-point, away from Γ, VASP relaxed 19 defect structures with PBEsol, and then, with r²SCAN, the best at each charge that the defect held. A relaxation stops, often at its first step in the second functional, once it is predicted to gain under 4 meV more in the first or 8 meV in the second, and that gain is counted. One that runs out of steps may have up to 50 meV left. The size correction (after Kumagai and Oba) uses a static permittivity of 5.8 to 7.3 by axis.", "This Gd has its usual valence at a charge of +1, so at −1 and −3 the last electrons may be trapped on the host's atoms beside it. Only the nearest neighbours are listed, so longer bonds may be left out.", "The remaining notes are on the crystal's structure and ground state.", "The gap in r²SCAN is typically 20 to 30% too narrow, by our tests."], "caution": "Some of these results are doubtful; see the notes after them.", "structure": {"cell": {"a": 7.005, "b": 6.203, "c": 7.011}, "sites": [["Ca", "4c", 0, 0.1495, 0.25], ["S", "4c", 0, 0.6531, 0.25], ["O", "8f", 0, 0.2036, 0.5813], ["O", "8g", 0.1702, 0.512, 0.25]], "relaxed_in": "r²SCAN", "starting_structure": "a measured one from the Crystallography Open Database"}, "values": {"host_band_gap_eV": 8.09, "stable_charges": [1, -1, -3], "transition_levels": [{"charges": "+1/-1", "above_valence_band_eV": 5.47, "below_conduction_band_eV": 2.62}, {"charges": "-1/-3", "above_valence_band_eV": 6.27, "below_conduction_band_eV": 1.82}]}, "ground_state": {"method": "r²SCAN", "program": "our DFT code", "energy_above_hull_meV_per_atom": 0, "magnetic_order": "none"}, "notes_on_the_results": {"notes": ["VASP then ran HSE06 on five of the defect's structures and on the perfect cell, with the atoms held. Those are the states that were stable in r²SCAN or might become so, and the hybrid hasn't tested any other charge. The valence-band top is the perfect cell's highest level, moved by r²SCAN's step from its k-point to the true top, and the gap of 8.1 eV is HSE06's by our DFT code.", "As the Fermi level rises through the gap, the defect's charge goes from +1 to −1, then −3. (+1/−1) lies 5.47 eV above the valence-band top and 2.62 eV below the conduction-band bottom. It takes more than one electron at once (negative U), and there the charge 0 lies 1.17 eV higher. (−1/−3) lies 6.27 eV above the valence-band top and 1.82 eV below the conduction-band bottom. It takes more than one electron at once (negative U), and there the charge −2 lies 1.60 eV higher.", "Counting from the valence-band top, the study from r²SCAN's energies, in the same gap, has (+1/−1) at 5.31 eV; (−1/−3) at 6.08 eV.", "At a charge of +1, it has 8 O at 2.31 to 2.47 Å, where Ca had 8 O at 2.35 to 2.55 Å. At a charge of −1, it has 8 O at 2.07 to 2.74 Å, where Ca had 8 O at 2.35 to 2.55 Å, and lies 0.3 Å off the site, and one O atom has moved 1.0 Å off its site. At a charge of −3, it has 5 O at 2.06 to 2.61 Å, where Ca had 8 O at 2.35 to 2.55 Å (of which 3 O are now 2.60 to 2.85 Å away), and lies 0.3 Å off the site, and one O atom has moved 1.6 Å off its site.", "At a charge of −3, HSE06 leaves a force of 1.0 eV/Å, net of any in the perfect cell, on an atom, so that state might gain up to some tenths of an eV by relaxing.", "At a charge of −3 at least one starting structure didn't settle, or rearranged the whole cell, and is left out. The 4f electrons of Gd are held in the core, so any band edge, level or trapping that they would bring is left out.", "HSE06 often makes so wide a gap too narrow, by a few tenths of an eV or, in the widest, by over 2 eV, so levels may lie further from one edge or both than is given, and one just inside the true gap may be missed."]}, "run_times": {"this_property": ["Our DFT code, r²SCAN single point (12 atoms, 72 k-points): 7 s on 4 vCPUs (AMD EPYC).", "Our DFT code, HSE06 single point (12 atoms, 32 k-points): 12 s on 16 vCPUs (AMD EPYC).", "Our DFT code, r²SCAN single point with band energies (12 atoms, 108 k-points, bands at 4 k-points): 8 s on 4 vCPUs (AMD EPYC).", "Our DFT code, r²SCAN DFPT Γ-point phonons, permittivity and Born charges with their ground state (12 atoms, 72 k-points, further k-points of its own for the field's response): 16 s on 16 vCPUs (AMD EPYC).", "pydefect, finite-size charge corrections, 24 runs: 2 to 4 s each on 4 vCPUs, summing to 61 s.", "Its runs, timed or not, include those on the perfect crystal, and the semilocal search for the defect's structures."]}}